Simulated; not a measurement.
{"formula": "CsRhNpS3", "space_group": "P2_1/m", "property": "magnetic ground state among collinear orders", "method": {"name": "r²SCAN+rVV10", "program": "dft", "known_error": "On compounds of Ce, Yb and the actinides in our tests, it told rightly whether a magnet has a net moment or is an antiferromagnet in 29 of 41, and gave moments to 30 of 43 that have no magnetic order."}, "notes": ["The moments are spins alone, and a site's is that within a sphere whose radius is about 0.4 of its atom's shortest bond.", "A label such as S1 counts that element's sites, in the structure's order.", "The values with spin–orbit coupling rest on a further run, with no atom moved and the spins started along c. All the others leave it out. A small change in an actinide's spin doesn't show that the coupling matters little.", "A partly filled 5f shell has several states in r²SCAN, and a calculation can end in one that is up to 0.1 eV per atom above the lowest, with another gap and another ranking of the magnetic orders.", "The moments on neptunium are the spins alone, without the orbital moment, which opposes the spin and is usually as large or larger. The real moments on neptunium, and their order, may be quite different, or they may vanish.", "r²SCAN puts the filled 5f levels of neptunium too high and the empty ones too low, which can close a gap.", "r²SCAN+rVV10 can give a metal moments that are too large, or that the real one lacks, and can choose the wrong order."], "caution": "Some of these results are doubtful; see the notes after them.", "values": {"magnetic_order": "antiferromagnetic", "kind_of_order_is_decided_in_this_method": true, "net_moment_μB_per_formula_unit": 0.0, "site_moments_μB": {"Rh": [0.25, -0.25], "Np": [3.16, -3.16], "S1": [0.09, -0.09], "S2": [0.07, -0.07], "S3": [0.07, -0.07]}, "with_spin_orbit": {"sizes_of_spin_moments_μB": {"Rh": 0.21, "Np": 2.96}}, "without_it_on_the_same_k_points": {"sizes_of_spin_moments_μB": {"Rh": 0.23, "Np": 3.15}}, "list_of_orders": [{"order": "the ground state's order (spins opposed in none of the Np–Np pairs at 4.02 Å, none at 4.08 Å, all at 7.43 Å and all at 7.73 Å)", "energy_meV_per_magnetic_atom": -12.0}, {"order": "spins opposed in none of the Np–Np pairs at 4.02 Å, none at 4.08 Å, all at 7.43 Å and none at 7.73 Å", "energy_meV_per_magnetic_atom": -11.8}, {"order": "spins opposed in none of the Np–Np pairs at 4.02 Å, none at 4.08 Å, none at 7.43 Å and all at 7.73 Å", "energy_meV_per_magnetic_atom": -0.5}, {"order": "parallel spins", "energy_meV_per_magnetic_atom": 0}, {"order": "spins opposed in all of the Np–Np pairs at 4.02 Å, half at 4.08 Å, half at 7.43 Å and half at 7.73 Å", "energy_meV_per_magnetic_atom": 20}]}, "structure": {"cell": {"a": 9.244, "b": 4.026, "c": 9.523, "beta": 110.57}, "sites": [["Cs", "2e", 0.2078, 0.25, 0.248], ["Rh", "2e", 0.0801, 0.25, 0.5918], ["Np", "2e", 0.6788, 0.25, 0.1525], ["S", "2e", 0.1318, 0.25, 0.8587], ["S", "2e", 0.5295, 0.25, 0.8479], ["S", "2e", 0.8152, 0.25, 0.4519]], "relaxed_in": "r²SCAN+rVV10", "starting_structure": "a calculated one from the Alexandria database"}, "ground_state": {"method": "r²SCAN+rVV10", "program": "dft", "energy_above_hull_meV_per_atom": 75}, "notes_on_the_results": {"notes": ["By their coarse meshes of k-points, the list's energies can be several meV off.", "Spins are parallel out to 7.01 Å, and opposed in all of the Np–Np pairs at 7.45 Å and in all at 7.74 Å. The spins form (100) layers 3.1 to 5.6 Å apart, two up and two down.", "This is the lowest state found from nine collinear starts. The list's distances and energies, per Np, are from rougher runs with fewer k-points, on the structure relaxed from parallel spins. With the two compared states relaxed and with the full k-points, this state lies 12.7 meV per Np below parallel spins. The list leaves out further states, from +8.3 up."]}}